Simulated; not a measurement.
{"kind": "the pinning of a ferroelectric domain wall by a point defect", "material": "ZnO", "phase": "wurtzite (P6₃mc), whose non-polar parent has flat hexagonal layers. That phase is assumed, and needn't be the stable one, nor switch in practice", "condition": "on its own relaxed lattice", "wall": "180° wall on (21-30), an IDB* with a kink every 2½ cells, whose step moves those kinks", "defect": "Mg in place of Zn paired with Mg in place of Zn, neutral", "site": "at (0.333, 0.667, 0) and (−0.667, −0.333, 0) of the non-polar parent's cell", "method": "Plane-wave PAW DFT at 0 K, with no applied field and no zero-point energy, in our DFT code, whose builds are named with the runs below. The main method is r²SCAN+rVV10, on whose forces the structures were relaxed. The periodic cell has 216 sites and two walls, and is 29 Å long. Its vectors are held at the clean cell's, midway through a step. The defect repeats every 8.5 Å along the wall, one to 89 Å², and every energy is for that area. One wall was put at 8 places, 1.1 Å apart. At each, the defect began on its own site, wherever the switching had carried that, and its diffusion wasn't searched. Deep in a domain the defect lies 8.6 Å or more from either wall. Each time DFT relaxed it, the learned potential PET-MAD then relaxed 11 shaken copies, and DFT tried the lowest other forms that it found, and those from the wall's other places, if any. A wall's stated distance leaves out any slide or lean of under a fifth of a step. At its lowest place, the host's moves and any empty site count from a clean cell whose wall lies only about there, which can shift them by 0.1 Å or more. A climbing elastic band joins each place to the next. It began on the clean wall's path, and on another too where PET-MAD found a lower one from other orders of the moving rows. The values in r²SCAN, PBEsol, LDA and HSE06 are single points on the main method's structures, stretched to each one's own lattice, which tend to agree better than separate relaxations would. Our DFT code's energies are on a shifted 2×2×1 k-mesh, at a cutoff of 540 eV (510 in HSE06). Its search for lower electronic states was on for each of those points, which were closed shells, without spin.", "numerical_checks": "For 55 cases in AlN, GaN and ZnO, a cell of 1.5 or 2 times the area, with longer columns, changed 54 bindings by 0.012 eV on average (7% of their mean size, and 0.15 eV at most, though some under 0.04 eV rose by half or more), and one by 0.22 eV, or 46% (GaN's N vacancy with a charge of +3, which took another form in the wider cell). But the barrier through the defect, less the clean wall's, fell in 46 of the 47 that have one, on average by about 100% of its mean size, and in nine enough to change its sign. For three defects in PbTiO₃, at 2.25 times the area, those two changes were 27% and 87%. For six at HfO₂'s Pbca wall, at twice the area, they were 7% and 104%, and for a charged vacancy the second changed sign. At another of HfO₂'s (010) walls three bindings fell by 8 to 38%, most for a charged vacancy that had held the wall partway through a step. So barriers, and such bindings, hold only for the cell that is named. Other walls of fluorites, and the niobates, hadn't been compared so. In 16 cases VASP's bindings on the same structures differed by 4% on average. Three times as many shaken copies changed none of 15 defects in AlN, HfO₂ and PbTiO₃ by over 1 meV, but shakes can miss a lower form altogether. Only fluorites can have had such starts, and the method says if they did. ", "series": ["The 180° wall on (21-30), an IDB* with a kink every 2½ cells, whose step moves those kinks, in ZnO, on its own relaxed lattice, with a defect at (0.333, 0.667, 0) and (−0.667, −0.333, 0) of the non-polar parent's cell, in a supercell of 216 sites, changing the defect"], "lab_check": "No measured barrier or binding energy was found, nor any directly measured wall energy, so those are unchecked. The main method met five of six marks on walls' structure and gap, which were set beforehand. At GaN's (10-10) wall one domain's Ga layers lie 7.5 pm along c from the other's N layers, against a measured 8 ± 1 (7% less), and the wall expands by 4.7 pm, against 0 ± 4, which is the miss (1.7% of the planes' spacing; Labat et al., doi:10.1021/acsnano.5b03857). That plane is lower than (11-20), as is seen. The gap there is unchanged within 0.4%, where luminescence suggests a fall of 0.55% (arXiv:1607.04036). That met its mark only barely, so small changes of a gap shouldn't be trusted. In GaN with 31% Sc, the steps between facing columns are 2% larger for the metals, and 15% smaller for N, than those imaged in a film that its authors modelled at that share (arXiv:2312.08645).", "frame": "The wall lies in the xy plane, with the domain A above it and B below, and a step moves it upwards, so that B grows. From the non-polar parent, A's cations are shifted against its anions towards +x, and B's towards −x, and at a 90° wall both towards +z as well. A row is a line of atoms along x.", "meanings": "The binding energy is how far the lowest of the wall's places lies below the defect deep in the domain that it prefers. It's about zero or negative for a defect that repels the wall. The highest climb is the largest rise from any place to a later one as the wall passes, where steps beyond those calculated are taken to have the clean barrier.", "binding_energy_eV": {"r²SCAN+rVV10": 0.032, "r²SCAN": 0.029, "PBEsol": 0.027, "LDA": 0.033, "HSE06": 0.025}, "energy_deep_in_B_less_that_deep_in_A_eV": {"r²SCAN+rVV10": 0.0, "r²SCAN": 0.0, "PBEsol": 0.001, "LDA": 0.001, "HSE06": 0.0}, "clean_wall's_barrier_eV": {"r²SCAN+rVV10": 0.491, "r²SCAN": 0.486, "PBEsol": 0.482, "LDA": 0.524, "HSE06": 0.486}, "highest_climb_to_pass_the_defect_upwards_and_downwards_eV": {"r²SCAN+rVV10": [0.523, 0.523], "r²SCAN": [0.516, 0.516], "PBEsol": [0.509, 0.509], "LDA": [0.558, 0.557], "HSE06": [0.511, 0.511]}, "agreement": "The methods agree on the sign of the defect's binding energy to the wall, and span 24% of the largest value. The methods agree on the sign of the highest climb to pass the defect, in the harder direction, less the clean wall's barrier, and span 24% of the largest value.", "as_the_wall_passes": {"states": ["defect deep in A", "wall 4.0 Å below the pair's middle", "top of band 1", "wall 3.0 Å below the pair's middle", "top of band 2", "wall 1.9 Å below the pair's middle", "top of band 3", "wall 0.9 Å below the pair's middle", "top of band 4", "wall 0.2 Å above the pair's middle", "top of band 5", "wall 1.2 Å above the pair's middle", "top of band 6", "wall 2.3 Å above the pair's middle", "top of band 7", "wall 3.3 Å above the pair's middle", "defect deep in B"], "energies_eV": {"r²SCAN+rVV10": [0.0, -0.015, 0.484, -0.008, 0.48, -0.012, 0.481, -0.031, 0.456, -0.032, 0.457, -0.029, 0.473, -0.011, 0.466, -0.019, 0.0], "r²SCAN": [0.0, -0.013, 0.48, -0.006, 0.477, -0.01, 0.479, -0.027, 0.455, -0.029, 0.456, -0.027, 0.47, -0.008, 0.464, -0.017, 0.0], "PBEsol": [0.0, -0.011, 0.476, -0.007, 0.471, -0.01, 0.467, -0.026, 0.455, -0.027, 0.453, -0.024, 0.461, -0.007, 0.463, -0.013, 0.001], "LDA": [0.0, -0.011, 0.516, -0.013, 0.507, -0.015, 0.502, -0.032, 0.493, -0.033, 0.489, -0.029, 0.496, -0.013, 0.505, -0.012, 0.001], "HSE06": [0.0, -0.011, 0.479, -0.005, 0.477, -0.008, 0.48, -0.024, 0.459, -0.025, 0.458, -0.023, 0.472, -0.008, 0.467, -0.014, 0.0]}}, "in_r²SCAN+rVV10": {"clean_wall_energy_mJ_per_m2": 209, "single_domain": {"lattice_Å": {"a": 3.226, "c": 5.195}, "change_of_polarisation_as_the_wall_passes_by_Berry_phases_µC_per_cm2": 170.3}, "deep_in_A": {"Mg in place of Zn": {"distances_to_the_nearest_counter_ions_Å": [1.95, 1.95, 1.96, 1.97, 3.19], "Bader_charge": 1.74}, "the second Mg in place of Zn": {"distances_to_the_nearest_counter_ions_Å": [1.95, 1.95, 1.96, 1.97, 3.19], "Bader_charge": 1.74}, "from_the_first_part_to_the_second_Å": [0.0, 0.61, -3.18], "furthest_move_of_a_host_atom": "O, by 0.02 Å"}, "deep_in_B": {"Mg in place of Zn": {"distances_to_the_nearest_counter_ions_Å": [1.95, 1.96, 1.96, 1.97, 3.19], "Bader_charge": 1.74}, "the second Mg in place of Zn": {"distances_to_the_nearest_counter_ions_Å": [1.95, 1.95, 1.96, 1.97, 3.19], "Bader_charge": 1.74}, "from_the_first_part_to_the_second_Å": [0.0, 0.61, -3.18], "furthest_move_of_a_host_atom": "O, by 0.02 Å"}, "at_the_lowest_of_the_wall's_places": {"Mg in place of Zn": {"distances_to_the_nearest_counter_ions_Å": [1.94, 1.95, 1.95, 1.99, 3.15], "Bader_charge": 1.74}, "the second Mg in place of Zn": {"distances_to_the_nearest_counter_ions_Å": [1.94, 1.94, 1.96, 1.96, 3.2], "Bader_charge": 1.74}, "from_the_first_part_to_the_second_Å": [-0.65, 0.61, -3.26], "furthest_move_of_a_host_atom": "O, by 0.03 Å"}}, "from_the_last_filled_level_to_the_first_empty_one_on_the_k-mesh_deep_in_A_deep_in_B_and_at_the_lowest_place_eV": {"r²SCAN+rVV10": [2.12, 2.12, 2.12], "HSE06": [3.37, 3.37, 3.37], "with_the_walls_and_no_defect": {"r²SCAN+rVV10": 2.1, "HSE06": 3.34}}, "structure_in_r²SCAN+rVV10": {"about": "The atoms within 3.9 Å of the first-named part of the defect at the lowest of the wall's places, in Å from it.", "atoms": ["Mg 0.000 0.000 0.000", "O -0.592 -1.222 1.391", "O -0.592 1.826 0.324", "O -0.062 -0.594 -1.858", "O 1.994 0.001 0.003", "Zn 1.969 -0.623 -1.862", "O -3.147 -0.002 -0.014", "Zn -2.562 -1.230 1.389", "Zn -2.565 1.833 0.317", "Zn 2.628 1.815 0.316", "Zn 0.033 2.442 2.084", "Zn 2.632 -1.219 1.380", "Zn 0.032 -0.620 3.153", "Zn 0.027 -3.048 1.041", "Zn -0.010 3.064 -1.067", "Zn -0.612 -2.405 -2.223", "Mg -0.647 0.612 -3.260", "O -0.590 1.215 3.492", "O -0.577 -3.661 -0.712", "Zn -3.218 -0.617 -1.883", "O 2.006 2.436 2.084", "O 2.006 -0.616 3.147", "O 2.002 -3.048 1.039", "O -0.052 2.431 -2.927", "O 2.024 3.041 -1.076"]}, "run_times": ["r²SCAN+rVV10 relaxation of the unit cell in our DFT code, with starts or steps proposed by the learned potential PET-MAD, and its Berry phases (4 atoms): 22 s on 8 vCPUs (AMD EPYC).", "r²SCAN+rVV10 relaxations and elastic bands of a clean wall in our DFT code, with starts or steps proposed by the learned potential PET-MAD (108 atoms): 1,025 s on 8 vCPUs (AMD EPYC).", "r²SCAN+rVV10 single points in our DFT code, with a search for lower electronic states (108 atoms): 145 s on 8 vCPUs (AMD EPYC).", "r²SCAN+rVV10 relaxations and elastic bands of the clean wall in the defect's cell, in our DFT code, with starts or steps proposed by the learned potential PET-MAD (216 atoms): 2,469 s on 32 vCPUs (AMD EPYC).", "r²SCAN+rVV10 relaxations of the defect with the wall at one place, in our DFT code, with starts or steps proposed by the learned potential PET-MAD, 10 runs (216 atoms): 131 to 595 s each on 16 vCPUs (AMD EPYC, Intel Xeon).", "r²SCAN+rVV10 relaxations in our DFT code, where the defect's forms at the wall's places differed, from each other's: 30 s on 16 vCPUs (Intel Xeon).", "r²SCAN+rVV10 elastic bands of one step of the wall, in our DFT code, with starts or steps proposed by the learned potential PET-MAD, 7 runs (216 atoms): 1,137 to 4,293 s each on 16 vCPUs (AMD EPYC, Intel Xeon).", "r²SCAN+rVV10 single points in our DFT code, with a search for lower electronic states, 2 runs (216 atoms): 410 to 1,403 s each on 16 vCPUs (AMD EPYC, Intel Xeon).", "r²SCAN relaxation of the unit cell in our DFT code, with starts or steps proposed by the learned potential PET-MAD, and its Berry phases (4 atoms): 23 s on 8 vCPUs (AMD EPYC).", "r²SCAN single points in our DFT code, with a search for lower electronic states, 2 runs (216 atoms): 437 to 1,055 s each on 16 vCPUs (AMD EPYC).", "PBEsol relaxation of the unit cell in our DFT code, with starts or steps proposed by the learned potential PET-MAD, and its Berry phases (4 atoms): 19 s on 8 vCPUs (AMD EPYC).", "PBEsol single points in our DFT code, with a search for lower electronic states, 2 runs (216 atoms): 432 to 1,168 s each on 16 vCPUs (Intel Xeon).", "LDA relaxation of the unit cell in our DFT code, with starts or steps proposed by the learned potential PET-MAD, and its Berry phases (4 atoms): 22 s on 8 vCPUs (AMD EPYC).", "LDA single points in our DFT code, with a search for lower electronic states, 2 runs (216 atoms): 385 to 764 s each on 16 vCPUs (AMD EPYC, Intel Xeon).", "HSE06 relaxation of the unit cell in our DFT code, with starts or steps proposed by the learned potential PET-MAD (4 atoms): 25 s on 8 vCPUs (AMD EPYC).", "HSE06 single points in our DFT code, with a search for lower electronic states (216 atoms): 5,694 s on 32 vCPUs (AMD EPYC).", "HSE06 single points in our DFT code, with a search for lower electronic states (216 atoms): 412 s on one H100."]}